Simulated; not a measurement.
{"formula": "Zr4C2BiP", "space_group": "P-6m2", "property": "pair of antisites", "of": {"defect": "Bi and Zr on each other's sites", "charge": 0}, "method": {"name": "r²SCAN supercell, relaxed in a fixed cell", "program": "dft", "known_error": "It wasn't checked against measurement; in our tests larger cells changed it by up to 0.52 eV, and may change it by more where the two atoms aren't neighbours or leave their sites."}, "notes": ["Two nearby atoms of unlike elements, from among Bi and Zr, were exchanged in a supercell of 72 atoms that repeats every 10.4 Å, and all atoms were relaxed in the fixed cell.", "An element's sites are numbered in the order in which the structure lists them.", "The values leave out spin–orbit coupling."], "values": {"energy_to_exchange_two_nearby_atoms_eV": 4.72}, "structure": {"cell": {"a": 3.456, "c": 13.381}, "sites": [["Zr", "2g", 0, 0, 0.3674], ["Zr", "2h", "1/3", "2/3", 0.1819], ["C", "2i", "2/3", "1/3", 0.2709], ["Bi", "1a", 0, 0, 0], ["P", "1d", "1/3", "2/3", 0.5]], "relaxed_in": "r²SCAN", "starting_structure": "a calculated one from the Open Quantum Materials Database"}, "ground_state": {"method": "r²SCAN", "program": "dft", "energy_above_hull_meV_per_atom": 58, "magnetic_order": "none"}, "notes_on_the_results": {"notes": ["The cheapest pair is Bi–Zr2 (3.15 Å), whose exchange takes 4.72 eV.", "The mean distance to the atoms that were nearest to each site goes from 3.30 to 3.24 Å with Zr on Bi's site (5 Zr and 7 Bi, which end at 3.03 to 3.62 Å) and from 2.32 to 2.54 Å with Bi on Zr2's site (3 C, which end at 2.38 to 2.86 Å). Those atoms are each site's nearest before the swap, and needn't be so afterwards.", "The final run's finer k-points raised the swap's energy by 0.08 eV, which is included. A learned potential (PET-OMat) gave DFT its first guess, and found no other low minimum by pushing the atoms around this pair, leaving aside any in which it goes back. A further pair was relaxed only with that potential, which puts Bi–Zr1 (4.92 Å) higher, though it can misrank them."]}, "run_times": {"this_property": ["The learned potential PET-OMat, relaxations of a supercell with an antisite pair (72 atoms, 2 defect positions): 24 s on 16 vCPUs (Intel Xeon).", "r²SCAN relaxation in a fixed cell, 2 runs (72 atoms, 18 k-points): 73 s (8 steps) and 73 s (4 steps) on 16 vCPUs (AMD EPYC).", "r²SCAN single point, 3 runs (72 atoms): from 67 s (18 k-points, spin-polarised) to 2.8 min (180 k-points) on 16 vCPUs, summing to 6.5 min.", "r²SCAN single point, 2 runs (8 atoms): 6 s (162 k-points) and 17 s (1,620 k-points) on 4 vCPUs (AMD EPYC).", "Together these used 2.5 vCPU-hours.", "Its runs, timed or not, include those on the perfect crystal."]}}